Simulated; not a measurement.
{"formula": "Sr3LaPt2", "space_group": "C2/m", "property": "Bader charges", "method": {"name": "r²SCAN, with Bader's analysis of the density", "program": "our DFT code", "known_error": "In our tests on over 100 crystals, our DFT code's and VASP's mean charges of an element differed by 0.01 e in the median, and by about 0.3 e at most, in perchlorates, where our DFT code's match a calculation with all the electrons."}, "notes": ["Sites are numbered by element in the order of the structure's list, and are given only where an element's atoms differ by 0.05 e or more.", "A Bader charge is not an oxidation state: in a salt it's usually smaller, and in an alloy it also counts how the atoms share the space.", "Our own script averages the atoms' charges, and gives any maximum of the density on a bond between two like atoms of a non-metal or metalloid to those atoms.", "Electrons between the atoms, as in an electride, count as an atom's unless the density has a maximum there.", "The values leave out spin–orbit coupling."], "values": {"mean_charges_e": {"Sr": 1.11, "La": 1.3, "Pt": -2.32}, "charges_of_unlike_sites_e": {"Sr1": 1.08, "Sr2": 1.17, "Sr3": 1.09}, "mean_basin_volumes_Å3": {"Sr": 29.7, "La": 27.0, "Pt": 50.5}}, "structure": {"cell": {"a": 17.546, "b": 4.633, "c": 11.992, "beta": 117.07}, "sites": [["Sr", "4i", 0.0541, 0, 0.2393], ["Sr", "4i", 0.2214, 0, 0.6047], ["Sr", "4i", 0.3365, 0, 0.9844], ["La", "4i", 0.4231, 0, 0.3386], ["Pt", "4i", 0.139, 0, 0.8209], ["Pt", "4i", 0.3892, 0, 0.5626]], "relaxed_in": "r²SCAN", "starting_structure": "a calculated one from the Alexandria database"}, "ground_state": {"method": "r²SCAN", "program": "our DFT code", "energy_above_hull_meV_per_atom": 29, "magnetic_order": "none"}, "run_times": {"this_property": ["Our DFT code, r²SCAN single point with Bader charges (12 atoms, 225 k-points): 23 s on 16 vCPUs (AMD EPYC)."]}}